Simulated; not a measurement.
{"formula": "RbLiCl2", "space_group": "Cmcm", "property": "band gap", "method": {"name": "HSE06, without phonons or spin–orbit coupling, but for the values that name the coupling", "program": "dft"}, "values": {"band_gap_eV": 6.61, "gap_type": "direct", "valence_top_at": "Γ", "conduction_bottom_at": "Γ", "least_direct_gap_eV": 6.61, "band_gap_with_spin_orbit_eV": 6.6}, "structure": {"cell": {"a": 4.09, "b": 14.351, "c": 7.098}, "sites": [["Rb", "4c", 0, 0.3705, 0.25], ["Li", "4c", 0, 0.1046, 0.25], ["Cl", "4a", 0, 0, 0], ["Cl", "4c", 0, 0.6907, 0.25]], "relaxed_in": "r²SCAN+rVV10", "starting_structure": "a calculated one from the Materials Project"}, "ground_state": {"method": "r²SCAN+rVV10", "program": "dft", "energy_above_hull_meV_per_atom": 0, "band_gap_eV": 5.85, "magnetic_order": "none"}, "notes_on_the_results": {"notes": ["The gap with spin–orbit coupling is HSE06's, less the 0.01 eV that the coupling takes from the gap in r²SCAN on this structure."], "on_the_method": {"known_error": "In our tests on 19 halides to which it gave over 6 eV, HSE06 was 2 eV narrower than the measured gap on average."}}, "run_times": {"this_property": ["HSE06 single point with band energies (8 atoms, 36 k-points, bands at 3 k-points): 11 s on 16 vCPUs (AMD EPYC).", "r²SCAN single point, 2 runs (8 atoms): 7 s (48 k-points) and 9 s (192 k-points) on 4 vCPUs (AMD EPYC).", "r²SCAN single point with band energies, 2 runs (8 atoms, 48 k-points): 6 s (bands at 4 k-points) and 12 s (bands at 71 k-points) on 4 vCPUs (AMD EPYC).", "r²SCAN+SOC single point with band energies (8 atoms, 48 k-points, with a search for the band edges over many further k-points): 6 s on 16 vCPUs (AMD EPYC).", "Together these used 6.8 vCPU-minutes.", "Of these, the runs added for a study of the band edges with spin–orbit coupling (methods run: r²SCAN, r²SCAN+SOC) used 3.9 vCPU-minutes.", "A calculation may also rest on runs that weren't added for it."]}}